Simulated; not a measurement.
{"formula": "YCoAl", "space_group": "Pnma", "property": "electric field gradients and quadrupole couplings", "method": {"name": "r²SCAN", "program": "dft", "known_error": "In our tests on 74 crystals, none a known magnet or with a U, 83 quadrupole couplings lay typically 10% from the measured ones, but small ones can be far off, and in four salts with nearly degenerate d orbitals Fe's Mössbauer splittings were mostly 1.6 to 3 times too large."}, "notes": ["The gradients are for atoms at rest. Vzz is the tensor's principal value of largest size. A coupling is the size of eQVzz/h, for the isotope's tabulated quadrupole moment Q (Stone, IAEA, INDC(NDS)-0833, 2021).", "The gradients are those of the magnetic state, whose order, uneven filling of the orbitals or slight distortion can give a site a gradient or an asymmetry that the structure's symmetry forbids. Where it makes a site's atoms differ, the largest is given. An NQR line leaves out the hyperfine field of that order, which would split it.", "The remaining notes are on the crystal's structure and ground state.", "r²SCAN puts the magnetic metals Cr, Fe and Co too low in energy beside many of their compounds, so one that has been made can seem unstable, most of all where that element is among its competing phases.", "r²SCAN can give a metal moments that are too large, or that the real one lacks, and can choose the wrong order."], "caution": "Some of these results are doubtful; see the notes after them.", "structure": {"cell": {"a": 7.332, "b": 4.514, "c": 6.668}, "sites": [["Y", "4c", 0.0291, 0.25, 0.1882], ["Co", "4c", 0.3517, 0.25, 0.9345], ["Al", "4c", 0.1861, 0.25, 0.614]], "relaxed_in": "r²SCAN", "starting_structure": "a guess, made by putting other elements into another crystal's structure, and relaxing or resizing it with learned potentials"}, "values": {"sites": {"Y": {"Vzz_1e21_V_per_m2": 4.86, "asymmetry": 0.84}, "Co": {"Vzz_1e21_V_per_m2": -2.19, "asymmetry": 0.83, "isotope": "59Co", "quadrupole_coupling_size_MHz": 22.2, "highest_NQR_line_MHz": 4.41}, "Al": {"Vzz_1e21_V_per_m2": 1.8, "asymmetry": 0.55, "Vzz_axis": "at 63° to its shortest bond (to Co)", "isotope": "27Al", "quadrupole_coupling_size_MHz": 6.37, "highest_NQR_line_MHz": 1.82}}}, "ground_state": {"method": "r²SCAN", "program": "dft", "energy_above_hull_meV_per_atom": 5, "magnetic_order": "antiferromagnetic"}, "notes_on_the_results": {"notes": ["By Löwdin's projections, Al's p orbital along the axis of Vzz holds 0.81 electrons, and the two across it 0.86 each on average. These counts move charge from anions to cations, so they compare only between sites with like neighbours, and to about 0.03 electron. In our tests an imbalance of under 0.2 electron followed the gradient poorly.", "At Y and Co, a coarser mesh of k-points may change the gradient by up to a quarter, or by 0.04 × 10²¹ V/m² where it is small.", "Where the asymmetry is near 1, Vzz's sign and axis say little."]}, "run_times": {"this_property": ["r²SCAN single point with electric field gradients, 2 runs (12 atoms, spin-polarised): 63 s (400 k-points) and 2.4 min (840 k-points) on 16 vCPUs (Intel Xeon).", "r²SCAN single point (12 atoms, 400 k-points, spin-polarised): 1.9 min on 16 vCPUs (Intel Xeon).", "Together these used 85 vCPU-minutes."]}}